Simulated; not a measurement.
{"formula": "CaZn2F6", "space_group": "P-31m", "property": "Seebeck coefficient against doping and temperature", "of": {"carriers": "holes"}, "method": {"name": "Boltzmann equation at a constant relaxation time, on r²SCAN's bands with spin–orbit coupling", "program": "The DFT code and BoltzTraP2 26.3.1", "known_error": "In our only tests with gaps over 1 eV in r²SCAN, on three oxides and TiCoSb, whose gaps reach 2.2 eV, it fell short of all 14 measured coefficients, typically by a third."}, "notes": ["BoltzTraP2 interpolated the bands from 67 k-points that symmetry leaves distinct, and misses further points near the edges by about 2 meV.", "Each mass is that of one parabolic band with as many holes and the same conductivity or Seebeck coefficient.", "The values without an axis are for grains of all orientations side by side.", "While one sign of carrier conducts, the coefficient depends on how the relaxation time changes with energy, and not on its length. The second set of values has scattering in proportion to the density of states, which in doped crystals missed measurements by more, nearly always falling short, and sometimes had the wrong sign.", "Doping only moves the Fermi level in the static crystal's bands, which is crude at 10²¹ per cm³. Phonon drag and polarons are left out, and whether the crystal can be so doped or so heated isn't calculated.", "The remaining notes are on the crystal's structure and ground state.", "The gap of a halide in r²SCAN is typically 25 to 35% too narrow, by our tests."], "caution": "Some of these results are doubtful; see the notes after them.", "values": {"net_doping_per_cm3": [1e+18, 1e+19, 1e+20, 1e+21], "seebeck_coefficient_microvolt_per_K": {"300 K": [779, 581, 383, 192], "600 K": [841, 642, 444, 246], "900 K": [874, 675, 477, 278]}, "seebeck_coefficient_with_scattering_by_density_of_states_microvolt_per_K": {"300 K": [714, 516, 318, 130], "600 K": [797, 599, 401, 205], "900 K": [844, 645, 447, 250]}, "seebeck_coefficient_by_axis_microvolt_per_K": {"a": {"300 K": [782, 584, 386, 194], "600 K": [841, 642, 444, 245], "900 K": [872, 673, 475, 276]}, "c": {"300 K": [750, 552, 355, 173], "600 K": [843, 644, 446, 252], "900 K": [896, 697, 499, 303]}}, "conductivity_over_relaxation_time_1e18_per_ohm_m_s": {"300 K": [0.0052, 0.052, 0.52, 4.9], "600 K": [0.0034, 0.034, 0.34, 3.2], "900 K": [0.0024, 0.024, 0.24, 2.3]}, "conductivity_over_relaxation_time_by_axis_1e18_per_ohm_m_s": {"a": {"300 K": [0.0071, 0.071, 0.71, 6.8], "600 K": [0.0047, 0.047, 0.46, 4.4], "900 K": [0.0033, 0.033, 0.33, 3.1]}, "c": {"300 K": [0.0015, 0.015, 0.15, 1.3], "600 K": [0.00089, 0.0089, 0.088, 0.83], "900 K": [0.00066, 0.0066, 0.066, 0.63]}}, "fermi_level_below_the_valence_band_top_eV": {"300 K": [-0.17, -0.11, -0.05, 0.02], "600 K": [-0.41, -0.29, -0.17, -0.04], "900 K": [-0.66, -0.48, -0.3, -0.12]}, "conductivity_mass_in_electron_masses": {"300 K": [5.4, 5.4, 5.4, 5.7], "600 K": [8.3, 8.3, 8.3, 8.8], "900 K": [12, 12, 12, 12]}, "seebeck_mass_in_electron_masses": {"300 K": [9.1, 9.1, 9.1, 8.9], "600 K": [7.4, 7.4, 7.3, 7.1], "900 K": [6.3, 6.3, 6.3, 6.1]}, "highest_power_factor_over_relaxation_time_1e10_W_per_m_K2_s": {"300 K": 18, "600 K": 19, "900 K": 18}, "doping_at_that_power_factor_per_cm3": {"300 K": 1e+21, "600 K": 1e+21, "900 K": 1e+21}, "seebeck_coefficient_at_that_power_factor_microvolt_per_K": {"300 K": 192, "600 K": 246, "900 K": 278}, "gap_of_these_bands_eV": 5.48}, "structure": {"cell": {"a": 5.25, "c": 4.883}, "sites": [["Ca", "1a", 0, 0, 0], ["Zn", "2d", "1/3", "2/3", 0.5], ["F", "6k", 0.3516, 0, 0.2746]], "relaxed_in": "r²SCAN", "starting_structure": "a calculated one from the Alexandria database"}, "ground_state": {"method": "r²SCAN", "program": "dft", "energy_above_hull_meV_per_atom": 17, "magnetic_order": "none"}, "notes_on_the_results": {"notes": ["The holes are so heavy that they may hop rather than move in bands, which the calculation assumes.", "The bands have a gap of 5.48 eV, against a gap of 5.48 eV without spin–orbit coupling.", "Within 0.3 eV of their top, the valence bands have maxima at a point near k = (0.67, −0.33, 0.11) (2 valleys), at A (one valley, 0.07 eV lower), at A (one valley, 0.09 eV lower) and at M (3 valleys, 0.20 eV lower). Here k is in the reciprocal axes of the conventional cell. Valleys with a barrier of under 15 meV between them count as one.", "The highest power factor is sought among the dopings of 10¹⁷ to 10²¹ per cm³ that give the coefficient the carriers' own sign, and leave the Fermi level within 0.5 eV of the gap. At 300, 600 and 900 K it is still rising at one of those limits."]}, "run_times": {"this_property": ["r²SCAN+SOC single point with band energies, 2 runs (9 atoms, 96 k-points): 7 s (bands at 52 k-points) and 12 s (bands at 55 k-points) on 16 vCPUs.", "BoltzTraP2, band interpolation and Boltzmann transport (9 atoms, 7 bands, 67 irreducible k-points): 4 s on 4 vCPUs (AMD EPYC).", "BoltzTraP2, band interpolation and search for valleys (9 atoms, 7 bands, 67 irreducible k-points): 2 s on 4 vCPUs (AMD EPYC).", "Together these used 5.5 vCPU-minutes."]}}